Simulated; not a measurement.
{"formula": "V13Ga3", "space_group": "Amm2", "property": "orbital make-up of the electronic states", "method": {"name": "r²SCAN, with Löwdin's projections of the states", "program": "our DFT code", "known_error": "In our tests on 61 crystals, our DFT code and VASP agreed within 0.05 eV on a centre and 1 point on a share nine times in ten, but another choice of orbitals often changes a share by 10 to 60% of itself, and typically moves a centre by 0.1 eV, or by 0.3 for an early metal's d and 0.7 for a metal's p."}, "notes": ["Our DFT code projects the states on free atoms' orbitals, made orthogonal by Löwdin's method, and our own script averages over energy, so counts and shares are approximate.", "A shell's centre is the mean energy of the middle 80% of its filled states, over all its element's atoms, and its marks are the means around their 10% and 90% points. Its count includes its share of the bonds, so a formally empty shell has one too.", "Energies are from the Fermi level, and states are counted down to −17 eV. A shell may have gaps between its marks, so its centre is a mean and needn't be a level. Weight in a distant band can pull a mark far out, and the centre too.", "Densities of states are of both spins, and are converged to about 5%, except beside narrow peaks and in dips. Those at the Fermi level are averaged over about 0.1 eV, so beside a steep edge they take in its tail.", "The rest of the states lies in shells that aren't named, such as most elements' outer s, or in no orbital, as between the atoms. Most metals' empty p shells aren't projected on, so their neighbours' counts and shares take in part of that weight.", "The remaining notes are on the crystal's structure and ground state.", "r²SCAN can give a metal moments that are too large, or that the real one lacks, and can choose the wrong order."], "structure": {"cell": {"a": 8.517, "b": 5.949, "c": 8.694}, "sites": [["V", "2a", 0, 0, 0], ["V", "2a", 0, 0, 0.4867], ["V", "2b", 0.5, 0, 0.015], ["V", "4c", 0.2541, 0, 0.7465], ["V", "4d", 0, 0.2294, 0.7443], ["V", "4e", 0.5, 0.2514, 0.2709], ["V", "8f", 0.2452, 0.2512, 0.4919], ["Ga", "2b", 0.5, 0, 0.5261], ["Ga", "4c", 0.2432, 0, 0.2391]], "relaxed_in": "r²SCAN", "starting_structure": "a calculated one from the Alexandria database"}, "values": {"filled_shells": {"V 3d": {"electrons_per_atom": 3.9, "centre_eV": -1.67, "lower_mark_eV": -3.3, "upper_mark_eV": -0.5}, "Ga 4s": {"electrons_per_atom": 1.2, "centre_eV": -7.24, "lower_mark_eV": -8.6, "upper_mark_eV": -3.8}, "Ga 4p": {"electrons_per_atom": 2.8, "centre_eV": -2.93, "lower_mark_eV": -5.2, "upper_mark_eV": -0.9}}, "states_at_the_fermi_level_per_eV_per_atom": 0.77, "mean_states_per_eV_per_atom_in_ranges_from_the_fermi_level": {"−1.5 to 0 eV": 1.2, "−0.3 to 0 eV": 0.61, "0 to 0.3 eV": 0.83, "0 to 1.5 eV": 0.93}, "shares_at_the_fermi_level_percent": {"V 3d": 89, "Ga 4p": 3, "the rest": 7}, "states_at_the_fermi_level_per_eV_per_atom_of_its_element": {"V 3d": 0.85, "Ga 4s": 0.014, "Ga 4p": 0.13}}, "ground_state": {"method": "r²SCAN", "program": "our DFT code", "energy_above_hull_meV_per_atom": 16, "magnetic_order": "antiferromagnetic"}, "notes_on_the_results": {"notes": ["Within 1.5 eV of the Fermi level the density of states, per eV and atom and averaged over about 0.1 eV, is highest (1.84) at −1.25 eV. It stays above half of that from −2.98 to −0.48 eV, which reaches beyond those 1.5 eV. Within 1.5 eV of the Fermi level it is lowest (0.53) at −0.20 eV."]}, "run_times": {"this_property": ["Our DFT code, r²SCAN single point with density of states (32 atoms, 96 k-points, 704-point k-mesh for the density of states, spin-polarised): 20 min on 16 vCPUs (AMD EPYC)."]}}